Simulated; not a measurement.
{"formula": "Ba3TmRu2O9", "space_group": "P6_3/mmc", "property": "phonon spectrum", "method": {"name": "harmonic phonons by finite displacements in r²SCAN", "program": "Our DFT code for the forces and phonopy 4.13 for the interpolation, with our own scripts for the force constants and sums", "known_error": "In our tests of r²SCAN on magnetic insulators, mostly with a U, the highest optical frequency at Γ, without any longitudinal shift, was typically 1% from the measured one and at worst 35% (17 crystals), and the entropy, which lacks the spins' part, up to 22% too low (4)."}, "notes": ["The force constants are from frozen waves at 4 distinct wavevectors, on a superlattice that is at least 11 Å across.", "The LO–TO splitting is from Born charges and ε∞ found by perturbation theory in our DFT code with PBEsol+U, on the crystal as relaxed in PBEsol+U, with a U of 3.5 eV on Ru, so the longitudinal modes and the highest frequency are less sure than the rest.", "The sums over the modes are given whether or not the crystal survives to each temperature, and leave out anharmonicity, thermal expansion and the spins' part.", "The sums also lack the part of the 4f electrons that are held in the core.", "An instability between the calculated wavevectors could be missed, as could a weak one to a uniform strain.", "The Debye temperature is that of a Debye spectrum with the same mean frequency, and can lie far from the usual one, which rests on the sound waves.", "The dispersion's lines are in the reciprocal axes of the conventional cell, and run from Γ up to the wave that doubles the primitive cell. A point with * is interpolated, which is least sure for the lowest branches, and can make a real mode imaginary. At ζ = 0 the longitudinal modes have their shift for that direction.", "Our tests of these vibrations against measurement had no crystal with a partly filled 4f shell in the core.", "The remaining notes are on the crystal's structure and ground state.", "Tm is calculated as trivalent, with its 4f electrons held in the core, so their moment and levels are left out. Its PAW file is pslibrary's, regenerated with an added f projector that was set by agreement with VASP.", "Tm's empty 4f level may really lie below the conduction band, and narrow the gap.", "r²SCAN can choose the wrong magnetic order, or give one to a crystal that really has none."], "caution": "The crystal's structure or ground state is in some doubt; see the notes after the results.", "values": {"has_imaginary_modes": false, "highest_frequency_cm-1": 796, "optical_frequencies_at_gamma_cm-1": [55, 55, 66, 66, 71, 73, 76, 82, 82, 85, 89, 94, 94, 105, 105, 109, 109, 110, 110, 110, 111, 114, 114, 129, 134, 134, 144, 151, 153, 174, 174, 178, 178, 184, 184, 185, 201, 207, 207, 241, 254, 258, 258, 260, 260, 284, 284, 287, 287, 290, 299, 325, 325, 326, 333, 333, 352, 352, 353, 353, 362, 395, 401, 401, 402, 402, 404, 463, 502, 526, 526, 527, 527, 584, 584, 599, 599, 599, 601, 603, 603, 617, 617, 630, 722, 789, 796], "frequencies_at_zone_boundary_cm-1": {"A": [32, 32, 32, 32, 61, 61, 75, 75, 75, 75, 84, 84, 93, 93, 95, 95, 102, 102, 102, 102, 108, 108, 108, 108, 121, 121, 123, 123, 123, 123, 174, 174, 174, 174, 182, 182, 194, 194, 199, 199, 199, 199, 249, 249, 258, 258, 258, 258, 286, 286, 286, 286, 295, 295, 329, 329, 329, 329, 353, 353, 353, 353, 360, 360, 400, 400, 401, 401, 401, 401, 501, 501, 526, 526, 526, 526, 589, 589, 589, 589, 600, 600, 613, 613, 613, 613, 716, 716, 793, 793], "M": [64, 65, 67, 69, 73, 77, 81, 88, 89, 89, 90, 90, 90, 91, 95, 104, 106, 107, 108, 111, 119, 126, 127, 129, 130, 141, 152, 152, 156, 161, 169, 175, 179, 184, 185, 190, 200, 206, 211, 220, 220, 235, 255, 259, 259, 263, 264, 270, 272, 280, 287, 290, 306, 310, 312, 319, 329, 335, 340, 341, 350, 362, 376, 386, 390, 396, 402, 402, 411, 426, 446, 459, 526, 526, 550, 552, 580, 585, 586, 589, 598, 601, 613, 619, 630, 642, 717, 719, 760, 778], "L": [65, 65, 67, 67, 76, 76, 85, 85, 87, 87, 89, 89, 94, 94, 97, 97, 105, 105, 110, 110, 123, 123, 126, 126, 138, 138, 158, 158, 163, 163, 172, 172, 180, 180, 184, 184, 186, 186, 227, 227, 237, 237, 247, 247, 253, 253, 275, 275, 278, 278, 288, 288, 310, 310, 315, 315, 329, 329, 340, 340, 360, 360, 378, 378, 392, 392, 402, 402, 419, 419, 454, 454, 526, 526, 551, 551, 586, 586, 586, 586, 600, 600, 613, 613, 637, 637, 717, 717, 770, 770]}, "dispersion_cm-1": {"(ζ, 0, 0)": {"ζ = 0": [0, 0, 0, 55, 55, 66, 66, 71, 73, 76, 82, 82, 85, 89, 94, 95, 105, 105, 109, 109, 110, 110, 110, 111, 114, 129, 131, 134, 134, 144, 151, 153, 174, 174, 178, 184, 184, 185, 197, 201, 207, 231, 241, 254, 259, 259, 260, 260, 284, 287, 287, 290, 299, 303, 325, 325, 326, 333, 333, 352, 353, 353, 362, 362, 395, 401, 401, 402, 402, 404, 463, 502, 526, 527, 527, 548, 584, 584, 599, 599, 599, 601, 603, 617, 617, 630, 701, 722, 789, 796], "ζ = 1/4*": [45, 48, 62, 68, 70, 72, 75, 78, 84, 87, 90, 91, 93, 96, 99, 100, 103, 107, 109, 109, 110, 113, 114, 114, 123, 132, 135, 138, 149, 150, 162, 163, 173, 178, 188, 192, 193, 199, 204, 205, 214, 225, 254, 258, 258, 265, 268, 269, 271, 278, 281, 285, 300, 310, 317, 320, 329, 332, 347, 348, 354, 357, 368, 375, 391, 401, 401, 402, 406, 409, 455, 483, 525, 527, 540, 549, 582, 589, 594, 595, 598, 602, 607, 612, 618, 639, 707, 720, 776, 789], "ζ = 1/2": [64, 65, 67, 69, 73, 77, 81, 88, 89, 89, 90, 90, 90, 91, 95, 104, 106, 107, 108, 111, 119, 126, 127, 129, 130, 141, 152, 152, 156, 161, 169, 175, 179, 184, 185, 190, 200, 206, 211, 220, 220, 235, 255, 259, 259, 263, 264, 270, 272, 280, 287, 290, 306, 310, 312, 319, 329, 335, 340, 341, 350, 362, 376, 386, 390, 396, 402, 402, 411, 426, 446, 459, 526, 526, 550, 552, 580, 585, 586, 589, 598, 601, 613, 619, 630, 642, 717, 719, 760, 778]}, "(ζ, ζ, 0)": {"ζ = 0": [0, 0, 0, 55, 55, 66, 66, 71, 73, 76, 82, 82, 85, 89, 94, 95, 105, 105, 109, 109, 110, 110, 110, 111, 114, 129, 131, 134, 134, 144, 151, 153, 174, 174, 178, 184, 184, 185, 197, 201, 207, 231, 241, 254, 259, 259, 260, 260, 284, 287, 287, 290, 299, 303, 325, 325, 326, 333, 333, 352, 353, 353, 362, 362, 395, 401, 401, 402, 402, 404, 463, 502, 526, 527, 527, 548, 584, 584, 599, 599, 599, 601, 603, 617, 617, 630, 701, 722, 789, 796], "ζ = 1/3*": [66, 66, 66, 66, 71, 71, 83, 89, 89, 90, 91, 92, 98, 98, 100, 106, 106, 107, 107, 111, 115, 129, 144, 144, 149, 149, 155, 155, 156, 167, 167, 170, 172, 173, 173, 174, 206, 211, 211, 234, 234, 240, 247, 250, 250, 262, 262, 274, 274, 289, 292, 292, 309, 309, 312, 318, 329, 329, 343, 343, 357, 357, 383, 383, 386, 388, 399, 407, 421, 421, 446, 446, 529, 530, 549, 549, 585, 589, 589, 589, 589, 608, 608, 613, 640, 640, 721, 721, 755, 771], "ζ = 1/2": [64, 65, 67, 69, 73, 77, 81, 88, 89, 89, 90, 90, 90, 91, 95, 104, 106, 107, 108, 111, 119, 126, 127, 129, 130, 141, 152, 152, 156, 161, 169, 175, 179, 184, 185, 190, 200, 206, 211, 220, 220, 235, 255, 259, 259, 263, 264, 270, 272, 280, 287, 290, 306, 310, 312, 319, 329, 335, 340, 341, 350, 362, 376, 386, 390, 396, 402, 402, 411, 426, 446, 459, 526, 526, 550, 552, 580, 585, 586, 589, 598, 601, 613, 619, 630, 642, 717, 719, 760, 778]}, "(0, 0, ζ)": {"ζ = 0": [0, 0, 0, 55, 55, 66, 66, 71, 73, 82, 82, 85, 86, 89, 94, 94, 105, 105, 109, 109, 110, 110, 110, 114, 114, 117, 129, 134, 134, 144, 151, 153, 174, 174, 178, 178, 184, 184, 201, 207, 207, 215, 241, 254, 259, 259, 260, 260, 284, 284, 287, 287, 290, 299, 325, 325, 333, 333, 352, 352, 353, 353, 355, 362, 395, 401, 401, 402, 402, 404, 477, 502, 526, 526, 527, 527, 584, 584, 599, 599, 599, 601, 603, 603, 617, 617, 722, 745, 789, 796], "ζ = 1/4*": [16, 16, 33, 47, 47, 70, 70, 70, 79, 80, 80, 84, 87, 88, 97, 97, 104, 104, 105, 108, 108, 109, 109, 115, 117, 117, 118, 128, 131, 131, 164, 173, 173, 173, 177, 177, 190, 190, 195, 206, 206, 209, 244, 253, 258, 258, 259, 259, 285, 285, 287, 287, 292, 298, 327, 327, 332, 332, 353, 353, 353, 353, 357, 361, 397, 401, 401, 402, 402, 402, 487, 504, 526, 526, 526, 526, 585, 585, 594, 594, 599, 601, 608, 608, 616, 616, 716, 733, 791, 795], "ζ = 1/2": [32, 32, 32, 32, 61, 61, 75, 75, 75, 75, 84, 84, 93, 93, 95, 95, 102, 102, 102, 102, 108, 108, 108, 108, 121, 121, 123, 123, 123, 123, 174, 174, 174, 174, 182, 182, 194, 194, 199, 199, 199, 199, 249, 249, 258, 258, 258, 258, 286, 286, 286, 286, 295, 295, 329, 329, 329, 329, 353, 353, 353, 353, 360, 360, 400, 400, 401, 401, 401, 401, 501, 501, 526, 526, 526, 526, 589, 589, 589, 589, 600, 600, 613, 613, 613, 613, 716, 716, 793, 793]}}, "density_of_states": {"bin_width_cm-1": 40, "percent_of_modes": [0, 7, 17, 8, 9, 5, 8, 7, 7, 5, 4, 2, 0, 4, 6, 5, 0, 2, 0, 2]}, "mean_frequency_cm-1": 296, "mean_frequency_by_element_cm-1": {"Ba": 93, "Tm": 151, "Ru": 268, "O": 386}, "debye_temperature_of_the_mean_frequency_K": 568, "widest_gap_cm-1": 58, "branch_groups": [{"branches": 70, "range_cm-1": [0, 426], "kinetic_energy_percent": {"O": 51, "Ba": 26, "Ru": 15}}, {"branches": 2, "range_cm-1": [441, 504], "kinetic_energy_percent": {"O": 82, "Ru": 17}}, {"branches": 4, "range_cm-1": [525, 552], "kinetic_energy_percent": {"O": 86, "Ru": 14}}, {"branches": 10, "range_cm-1": [580, 643], "kinetic_energy_percent": {"O": 94}}, {"branches": 2, "range_cm-1": [701, 745], "kinetic_energy_percent": {"O": 95}}, {"branches": 2, "range_cm-1": [755, 796], "kinetic_energy_percent": {"O": 95}}], "zero_point_energy_meV_per_atom": 55.1, "vibrational_free_energy_meV_per_atom": {"50 K": 55, "100 K": 52, "200 K": 39, "298 K": 18, "600 K": -86, "1000 K": -281}, "vibrational_entropy_J_per_K_mol_atoms": {"50 K": 2.3, "100 K": 7.6, "200 K": 17.2, "298 K": 24.7, "600 K": 40.3, "1000 K": 52.6}, "isochoric_heat_capacity_J_per_K_mol_atoms": {"50 K": 4.8, "100 K": 10.5, "200 K": 17.2, "298 K": 20.4, "600 K": 23.6, "1000 K": 24.4}, "isochoric_specific_heat_at_298_K_J_per_g_K": 0.33, "mean_on_site_force_constant_N_per_m": {"Ba": 81, "Tm": 266, "Ru": 559, "O": 172}, "rms_displacement_along_one_axis_at_298_K_Å": {"Ba": 0.088, "Tm": 0.059, "Ru": 0.056, "O": 0.092}, "rms_displacement_along_one_axis_at_0_K_Å": {"Ba": 0.038, "Tm": 0.028, "Ru": 0.03, "O": 0.06}, "rms_displacement_by_axis_at_298_K_Å": {"Ba": {"c": 0.096, "perpendicular to c": 0.085}, "Tm": {"c": 0.057, "perpendicular to c": 0.06}, "Ru": {"c": 0.055, "perpendicular to c": 0.057}, "O": {"c": 0.091, "perpendicular to c": 0.093}}}, "structure": {"cell": {"a": 5.886, "c": 14.348}, "sites": [["Ba", "2b", 0, 0, 0.25], ["Ba", "4f", "1/3", "2/3", 0.096], ["Tm", "2a", 0, 0, 0], ["Ru", "4f", "1/3", "2/3", 0.6609], ["O", "6h", 0.5111, 0.0222, 0.25], ["O", "12k", 0.1746, 0.3492, 0.5872]], "relaxed_in": "r²SCAN", "starting_structure": "a measured one from the Crystallography Open Database"}, "ground_state": {"method": "r²SCAN", "program": "our DFT code", "energy_above_hull_meV_per_atom": 0, "magnetic_order_without_4f_moments": "antiferromagnetic"}, "notes_on_the_results": {"notes": ["The optical frequencies at Γ are without the shift of the longitudinal modes, which takes none above the highest.", "The zone's boundary is listed only where a wave doubles the cell. The softest mode there has 44% of its kinetic energy on Ba, 20% on Tm, 19% on Ru and 17% on O, and moves the atoms mostly perpendicular to c.", "The forces are those of its calculated antiferromagnetic order at 0 K.", "The remaining notes are on the crystal's structure and ground state.", "Without a U, the gap in r²SCAN of a compound with moments on an open d shell can be several times too narrow.", "The ground state leaves out spin–orbit coupling, which is strong on Ru, and can change or remove the moments, and with them the order and any gap."]}, "run_times": {"this_property": ["Our DFT code, r²SCAN single point, 50 runs (spin-polarised): from 63 s (30 atoms, 192 k-points) to 8.0 min (60 atoms, 96 k-points) on 16 vCPUs, summing to 3.4 h.", "Our DFT code, PBEsol+U single point (30 atoms, 32 k-points, spin-polarised): 48 s on 4 vCPUs (AMD EPYC).", "Our DFT code, PBEsol+U single point, 2 runs (30 atoms, spin-polarised): 34 s (147 k-points) and 54 s (192 k-points) on 16 vCPUs (AMD EPYC).", "Our DFT code, PBEsol+U relaxation (30 atoms, 50 k-points, spin-polarised, 7 steps): 2.0 min on 16 vCPUs (AMD EPYC).", "Our DFT code, PBEsol+U single point with band energies, 2 runs (30 atoms, 147 k-points, spin-polarised): 72 s (bands at 31 k-points) and 73 s (bands at 47 k-points) on 16 vCPUs (AMD EPYC).", "Our DFT code, PBEsol+U DFPT permittivity and Born charges with their ground state (30 atoms, 81 k-points, 384-point k-mesh for the field's response in a reduced basis, spin-polarised): 8.8 min on 32 vCPUs (AMD EPYC).", "phonopy, phonon spectrum and thermal properties from given force constants (30 atoms): 7 s on 4 vCPUs (AMD EPYC).", "phonopy, phonon density of states from given force constants (30 atoms): 4 s on 4 vCPUs (AMD EPYC).", "phonopy, phonon dispersion from given force constants (30 atoms): 2 s on 4 vCPUs (AMD EPYC).", "Together these used 61 vCPU-hours."]}}